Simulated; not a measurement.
{"formula": "Cu2O3", "space_group": "Fdd2", "property": "lattice thermal conductivity", "of": {"temperature_K": 300}, "method": {"name": "the phonons' Boltzmann equation with three-phonon, four-phonon and isotope scattering, and wave-like tunnelling between branches, on forces from r²SCAN", "program": "The DFT code, phono3py 4.13 and FourPhonon 1.3, with our own scripts for the force constants", "known_error": "In our test of r²SCAN near 300 K on 44 crystals that are bonded in three dimensions, it lay typically 13% above single crystals' measured values and 50% above polycrystals', and one in ten was off by a factor of 2."}, "notes": ["The conductivity is a mean over directions, for the perfect lattice as it is at 0 K, whether or not that survives to this temperature.", "The force constants were fitted to the forces in 142 randomly displaced supercells, with Born charges found by perturbation theory with r²SCAN.", "The strongest bonds set the cubic forces' share, which says little of a loosely held atom.", "The carriers' medians are weighted by the heat that each mode carries, and that of the free path needn't be the product of the other two. These medians follow whichever modes still carry the heat, so more scattering can raise them.", "The carriers' speed along a direction is only its part that way, and the figures that name no direction are of the mean.", "Branches are counted from the lowest at each wavevector.", "The phonons' mesh has 780 wavevectors, and a listed mode's share of the heat is that of all its equivalent wavevectors together. The modes nearest Γ also stand for the longer waves that the mesh misses, so their shares, and those of the lowest frequencies, depend on the mesh.", "Tunnelling between branches is in the conductivity, and is left out of the shares of the heat and of the medians.", "An element's sites are numbered in the order in which the structure lists them.", "Wavevectors q are in the reciprocal axes of the conventional cell."], "caution": "The crystal's structure or ground state is in some doubt; see the notes after the results.", "structure": {"cell": {"a": 9.577, "b": 11.875, "c": 3.446}, "sites": [["Cu", "16b", 0.1165, 0.2031, 0], ["O", "8a", 0, 0, 0.0763], ["O", "16b", 0.018, 0.3318, 0.1223]], "relaxed_in": "r²SCAN", "starting_structure": "a calculated one from the Alexandria database"}, "values": {"conductivity_W_per_m_K": 27, "conductivity_by_axis_W_per_m_K": {"a": 37, "b": 30, "c": 16}, "isotopically_pure_conductivity_W_per_m_K": 28, "conductivity_in_100_nm_grains_W_per_m_K": 14, "conductivity_by_axis_within_one_100_nm_grain_W_per_m_K": {"a": 20, "b": 13, "c": 8.5}, "frequency_below_which_heat_is_carried_in_100_nm_grains_cm-1": {"50%": 110, "90%": 223}, "percent_of_heat_by_the_lowest_three_branches_in_100_nm_grains": 68, "lattice_thermal_diffusivity_mm2_per_s": 8.8, "isochoric_heat_capacity_MJ_per_m3_K": 3.11, "heat_carriers": {"median_free_path_nm": 92, "median_speed_km_per_s": 3.3, "median_lifetime_ps": 24, "percent_of_heat_capacity_that_carries_half_the_heat": 1.4}, "heat_carriers_along_the_best_direction": {"median_speed_km_per_s": 2.5, "median_lifetime_ps": 20, "percent_of_heat_capacity_that_carries_half_the_heat": 1.3}, "heat_carriers_along_the_worst_direction": {"median_speed_km_per_s": 2.0, "median_lifetime_ps": 23, "percent_of_heat_capacity_that_carries_half_the_heat": 0.83}, "frequency_below_which_heat_is_carried_cm-1": {"50%": 84, "90%": 168}, "percent_of_heat_by_frequency_cm-1": {"0 to 50": 21, "50 to 75": 20, "75 to 100": 21, "100 to 125": 14, "125 to 150": 10, "150 to 175": 4, "175 to 200": 2, "200 to 225": 2, "225 to 250": 1, "over 250": 4}, "percent_of_heat_by_branch": {"1": 25, "2": 27, "3": 29, "4": 7, "5": 2, "6": 1, "7 to 30": 9}, "modes_that_carry_the_most_heat": [{"branch": 3, "at": "q = (0, 1/3, 0)", "equivalent_wavevectors": 2, "frequency_cm-1": 63, "speed_km_per_s": 6.6, "lifetime_ps": 66, "percent_of_heat": 2.5}, {"branch": 3, "at": "q = (1/5, 0, 0)", "equivalent_wavevectors": 2, "frequency_cm-1": 47, "speed_km_per_s": 6.7, "lifetime_ps": 90, "percent_of_heat": 2.4}, {"branch": 3, "at": "q = (1/5, 1/3, 1/13)", "equivalent_wavevectors": 8, "frequency_cm-1": 87, "speed_km_per_s": 5.8, "lifetime_ps": 29, "percent_of_heat": 2.2}, {"branch": 2, "at": "q = (1/5, 1/3, 1/13)", "equivalent_wavevectors": 8, "frequency_cm-1": 53, "speed_km_per_s": 3.9, "lifetime_ps": 58, "percent_of_heat": 2.0}, {"branch": 2, "at": "q = (1/5, 1/3, 0)", "equivalent_wavevectors": 4, "frequency_cm-1": 47, "speed_km_per_s": 4.0, "lifetime_ps": 92, "percent_of_heat": 1.9}, {"branch": 3, "at": "q = (1/5, 1/3, 0)", "equivalent_wavevectors": 4, "frequency_cm-1": 78, "speed_km_per_s": 6.4, "lifetime_ps": 34, "percent_of_heat": 1.9}, {"branch": 3, "at": "q = (1/5, 0, 1/13)", "equivalent_wavevectors": 4, "frequency_cm-1": 55, "speed_km_per_s": 5.8, "lifetime_ps": 49, "percent_of_heat": 1.9}, {"branch": 3, "at": "q = (0, 1/3, 1/13)", "equivalent_wavevectors": 4, "frequency_cm-1": 78, "speed_km_per_s": 6.1, "lifetime_ps": 38, "percent_of_heat": 1.9}], "heat_capacity_weighted_anharmonic_linewidth_percent_of_frequency": 0.58, "cubic_forces_at_classical_thermal_displacements_percent_of_harmonic": 15, "four_phonon_percent_of_heat_carrying_phonons_scattering": 4, "tunnelling_percent_of_conductivity": 2}, "ground_state": {"method": "r²SCAN", "program": "dft", "energy_above_hull_meV_per_atom": 73, "magnetic_order": "none"}, "notes_on_the_results": {"notes": ["The conductivity would be 5% higher without four-phonon scattering, and 3% higher in the relaxation-time approximation.", "Our own correction for the longest sound waves, which phono3py's mesh samples poorly, gives 12% of the conductivity.", "The grains' walls are taken to scatter every phonon. The conductivity in grains includes 0.41 W/(m K) of tunnelling, which was calculated again with the walls' scattering added to the modes' widths. The values by axis within one grain include tunnelling.", "By the fitted force constants, the lowest optical mode at Γ is 155 cm⁻¹, moving the atoms mostly along c, with 92% of its kinetic energy on Cu; and the lowest mode of the waves that double the cell, at the zone-boundary point q = (1, 0, 0), is 91 cm⁻¹, moving the atoms mostly along c, with 73% of its kinetic energy on Cu and 27% on O (20% on O2). A mode can be low because its atoms are heavy, so these shares needn't show which atom is held most loosely.", "A separate calculation of its harmonic spectrum, by frozen waves, found no imaginary mode at its own wavevectors.", "The remaining notes are on the crystal's structure and ground state.", "In r²SCAN, a gap as narrow as this crystal's is often half the real one, or less."]}, "run_times": {"this_property": ["Drawing of randomly displaced supercells: 3 s on 4 vCPUs (Intel Xeon).", "r²SCAN single point, 146 runs: from 9 s (30 atoms, 60 k-points) to 83 s (50 atoms, 126 k-points) on 16 vCPUs (AMD EPYC), summing to 56 min.", "r²SCAN DFPT permittivity and Born charges with their ground state (10 atoms, 384 k-points, further k-points of its own for the field's response): 31 s on 16 vCPUs (AMD EPYC).", "phono3py and FourPhonon, phonon Boltzmann transport with three-phonon scattering and randomly sampled four-phonon processes, after a fit of force constants to given forces (10 atoms, 780 three-phonon q-points): 4.1 min on 16 vCPUs (AMD EPYC).", "Together these used 16 vCPU-hours."]}}